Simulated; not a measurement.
{"material": "amorphous Si₆₆B₂₃Al₆Zr₅ oxynitride with 40% N", "family": "silicate glasses and oxynitrides", "design": {"base": "Si", "second": "B", "second_percent": 23, "third": "Al", "third_percent": 6, "fourth": "Zr", "fourth_percent": 5, "nitrogen": 40}, "nominal_atomic_percent": {"Al": 2.36, "B": 9.03, "N": 24.29, "O": 36.43, "Si": 25.92, "Zr": 1.96}, "method": "One cell of this glass, which learned potentials quenched from the melt and DFT then relaxed. One cell's values scatter about the glass's. Springs kept the hot anions from pairing. So fast a quench leaves more disorder than a real glass has, and the composition may really crystallise or unmix. VASP then calculated the cells in r²SCAN+rVV10 at one k-point, without spin. A cell counts as relaxed if no force is over 0.15 eV/Å. A learned potential proposes how the ions follow a strain or a field, and directions in which it slides are pinned. That can leave one cell's modulus a fifth too high. The moduli are Voigt's averages, an upper bound. Neighbours are counted within 1.32 times the cation's usual distance to its three nearest anions, and their means are over the cations. The mean bond length averages each kind of bond's median. The formation energy is from the elements' crystals and molecules, whose runs had their own cutoff and k-meshes, with no correction. The electrons' responses are plain r²SCAN's. The spectrum is of independent electrons on a finer mesh, with the empty bands raised by HSE06's shift. Tauc's line is fitted where α is 30,000 to 200,000 per cm, and no gap is given where it ends well below the cells' lowest transitions. The index is at 633 nm, from ε∞ in a finite field, with that spectrum's dispersion.", "check_against_measurements": {"summary": "Against measurements on dense films and bulk glasses of oxides and oxynitrides, this method's mean error, and its root-mean-square error in a change, were: density 1% low and 5% (45 cases); Young's modulus 18% low and 21% (29 cases); index 1% high and 3% (34 cases); dielectric constant κ 3% low and 37% (76 cases); Tauc gap 13% low and 23% (31 cases, and 1 with no value). Over amorphous materials of all sorts, they were 1% high and 2% for 50 bond lengths, and 1% high and 13% for 53 coordination numbers. No formation energy or thermal conductivity was compared.", "properties": {"density": {"bar": "met", "least_change_taken_as_resolved": "12%"}, "Young's modulus": {"bar": "missed, with an error in a change of 21% (23% among films), against a bar of 11% and 64% for predicting no change", "least_change_taken_as_resolved": "26%"}, "refractive index": {"bar": "missed, with an error in a change of 4.1% among films, against a bar of 3.5% and 19% for predicting no change", "least_change_taken_as_resolved": "7%"}, "dielectric constant κ": {"bar": "missed, with an error in a change of 37% (45% among films), against a bar of 15% and 90% for predicting no change", "least_change_taken_as_resolved": "57%"}, "Tauc gap": {"bar": "missed, with an error in a change of 23%, against a bar of 9% and 39% for predicting no change", "least_change_taken_as_resolved": "26%"}, "mean bond length": {"bar": "missed, with an error in a change of 2.7% among films, against a bar of 2% and 22% for predicting no change", "least_change_taken_as_resolved": "4%"}, "mean coordination number": {"bar": "missed, with an error in a change of 13% (15% among films), against a bar of 10% and 69% for predicting no change", "least_change_taken_as_resolved": "17%"}}}, "caution": "Some of these results are doubtful; see the notes after them.", "atoms_in_the_cell": {"Al": 2, "B": 9, "N": 25, "O": 37, "Si": 27, "Zr": 2}, "density_g_per_cm3": 2.791, "youngs_modulus_gpa": 132.64, "mean_coordination": 3.85, "mean_bond_length_angstrom": 1.669, "formation_energy_ev_per_atom": -2.095, "bulk_modulus_gpa": 86.141, "shear_modulus_gpa": 53.339, "failures": [], "structure_from_the_learned_potential": {"cubic_cell_side_angstrom": 10.674, "positions_angstrom": {"Al": [[6.059, 1.861, 0.799], [2.042, 9.851, 4.767]], "B": [[8.99, 4.695, 7.974], [3.367, 7.218, 4.727], [3.975, 5.986, 1.496], [0.498, 2.65, 10.239], [0.279, 6.117, 8.015], [9.035, 7.397, 8.05], [7.227, 3.357, 9.496], [8.579, 8.266, 1.77], [0.035, 2.94, 4.236]], "N": [[5.652, 6.055, 9.769], [8.522, 0.348, 3.648], [1.47, 3.599, 0.215], [6.513, 5.287, 1.964], [2.27, 1.82, 6.095], [7.736, 10.113, 9.021], [1.476, 9.766, 6.549], [9.549, 6.055, 7.684], [9.651, 8.674, 7.603], [5.451, 0.549, 10.379], [3.606, 0.275, 4.167], [4.498, 7.126, 1.929], [7.792, 4.536, 8.774], [0.885, 4.077, 4.551], [4.653, 4.789, 6.784], [3.961, 4.809, 0.864], [3.664, 8.178, 10.251], [6.28, 3.469, 10.576], [4.814, 7.08, 5.011], [5.301, 2.031, 5.593], [7.965, 7.402, 9.004], [9.69, 7.709, 2.496], [7.58, 10.447, 6.233], [10.144, 2.073, 5.259], [8.008, 5.887, 3.972]], "O": [[5.773, 0.849, 7.784], [6.147, 9.752, 4.13], [2.579, 6.053, 4.867], [5.879, 1.252, 2.723], [3.131, 5.905, 8.839], [7.753, 1.446, 1.174], [2.666, 10.404, 0.336], [4.672, 9.685, 1.944], [2.746, 8.328, 4.321], [6.73, 6.3, 7.044], [3.519, 3.386, 4.736], [10.632, 2.22, 3.05], [1.27, 9.257, 9.053], [3.284, 0.729, 8.747], [7.845, 3.023, 3.29], [10.391, 5.95, 0.618], [7.337, 8.272, 2.34], [0.72, 5.313, 9.01], [1.274, 6.176, 2.621], [9.969, 3.391, 10.27], [9.697, 3.623, 7.443], [3.578, 3.47, 9.094], [1.102, 7.088, 7.51], [1.221, 8.156, 0.811], [0.56, 10.389, 3.965], [10.556, 6.631, 4.784], [5.963, 4.445, 4.381], [9.679, 0.809, 7.498], [0.752, 1.582, 9.5], [8.403, 8.369, 4.775], [3.7, 2.107, 0.57], [6.191, 8.554, 0.046], [4.634, 7.515, 7.696], [2.073, 4.301, 7.015], [7.686, 2.391, 6.442], [8.77, 8.76, 0.509], [7.538, 2.066, 9.143]], "Si": [[3.763, 0.726, 10.282], [7.629, 1.496, 2.744], [3.125, 3.537, 0.006], [5.777, 4.951, 0.472], [5.0, 10.552, 3.263], [7.255, 4.531, 3.3], [9.179, 7.093, 4.039], [6.985, 6.051, 8.673], [2.135, 8.977, 10.427], [7.716, 9.837, 4.654], [7.636, 8.733, 10.015], [6.597, 0.698, 9.163], [6.564, 1.217, 6.445], [0.732, 8.661, 7.54], [5.038, 3.746, 5.468], [4.273, 6.984, 9.19], [4.804, 8.477, 0.867], [0.254, 4.72, 10.432], [3.692, 1.591, 5.172], [3.378, 4.589, 7.942], [1.126, 5.766, 4.195], [10.165, 0.877, 3.964], [0.332, 7.074, 1.627], [2.043, 3.458, 5.649], [5.202, 6.482, 6.536], [8.68, 10.119, 7.581], [9.284, 2.244, 6.706]], "Zr": [[6.207, 6.993, 3.369], [1.58, 0.747, 7.818]]}}, "structure_relaxed_by_dft": {"cubic_cell_side_angstrom": 10.657, "positions_angstrom": {"Al": [[5.996, 1.86, 0.798], [2.04, 9.823, 4.739]], "B": [[8.982, 4.667, 7.973], [3.38, 7.205, 4.704], [3.942, 5.99, 1.52], [0.474, 2.62, 10.247], [0.297, 6.084, 8.002], [9.036, 7.369, 8.035], [7.208, 3.344, 9.486], [8.609, 8.299, 1.77], [0.034, 2.939, 4.206]], "N": [[5.638, 6.055, 9.754], [8.495, 0.352, 3.622], [1.448, 3.572, 0.25], [6.488, 5.287, 1.972], [2.259, 1.828, 6.106], [7.728, 10.087, 8.995], [1.508, 9.74, 6.527], [9.549, 6.023, 7.679], [9.654, 8.649, 7.583], [5.433, 0.525, 10.359], [3.58, 0.282, 4.167], [4.507, 7.124, 1.923], [7.776, 4.516, 8.763], [0.889, 4.068, 4.523], [4.631, 4.782, 6.788], [3.941, 4.809, 0.881], [3.676, 8.195, 10.229], [6.256, 3.469, 10.563], [4.818, 7.069, 4.995], [5.291, 2.019, 5.589], [7.965, 7.38, 8.992], [9.708, 7.728, 2.505], [7.58, 10.428, 6.214], [10.135, 2.069, 5.234], [8.0, 5.9, 3.951]], "O": [[5.762, 0.813, 7.76], [6.125, 9.744, 4.127], [2.587, 6.038, 4.859], [5.846, 1.265, 2.72], [3.119, 5.925, 8.836], [7.702, 1.442, 1.152], [2.641, 10.402, 0.338], [4.659, 9.684, 1.945], [2.748, 8.307, 4.277], [6.724, 6.285, 7.033], [3.512, 3.375, 4.736], [10.599, 2.213, 3.012], [1.278, 9.234, 9.027], [3.263, 0.731, 8.724], [7.832, 3.03, 3.275], [10.348, 5.935, 0.632], [7.369, 8.307, 2.357], [0.725, 5.302, 9.028], [1.289, 6.16, 2.603], [9.924, 3.374, 10.269], [9.702, 3.596, 7.445], [3.534, 3.48, 9.1], [1.12, 7.059, 7.489], [1.225, 8.128, 0.79], [0.556, 10.371, 3.947], [10.555, 6.622, 4.775], [5.972, 4.427, 4.406], [9.679, 0.795, 7.471], [0.728, 1.547, 9.513], [8.404, 8.367, 4.77], [3.722, 2.108, 0.578], [6.209, 8.536, 0.068], [4.628, 7.526, 7.67], [2.044, 4.315, 7.012], [7.682, 2.385, 6.424], [8.791, 8.768, 0.499], [7.509, 2.049, 9.122]], "Si": [[3.753, 0.722, 10.257], [7.609, 1.508, 2.723], [3.106, 3.537, 0.036], [5.753, 4.951, 0.478], [4.973, 10.549, 3.266], [7.234, 4.541, 3.302], [9.18, 7.093, 4.035], [6.978, 6.035, 8.667], [2.134, 8.968, 10.402], [7.702, 9.828, 4.635], [7.645, 8.714, 9.995], [6.581, 0.678, 9.146], [6.558, 1.21, 6.433], [0.752, 8.633, 7.508], [5.031, 3.739, 5.478], [4.276, 6.995, 9.169], [4.806, 8.479, 0.866], [0.237, 4.696, 10.438], [3.673, 1.594, 5.178], [3.35, 4.601, 7.943], [1.14, 5.752, 4.18], [10.138, 0.874, 3.935], [0.335, 7.062, 1.621], [2.025, 3.46, 5.65], [5.196, 6.475, 6.523], [8.675, 10.087, 7.561], [9.281, 2.235, 6.682]], "Zr": [[6.218, 7.032, 3.354], [1.547, 0.748, 7.806]]}}, "notes_on_the_results": {"known_limit": "Over the 6 cells of amorphous Si₆₆B₂₃Al₆Zr₅ oxynitride with 40% N, 3 of the 54 B atoms have only two neighbours. The learned potential's fast quench often leaves such atoms, so boron's coordination here, and the properties that depend on it, needn't be a real glass's."}, "run_times": ["melt and quench on the learned potential PET-MAD-S 1.6 (with VASP's single points, to correct its pressure), 6 runs (97 to 102 atoms): 5,205 to 14,040 s each on 4 vCPUs (AMD EPYC).", "r²SCAN+rVV10 relaxation in VASP, 6 runs (97 to 102 atoms): 360 to 554 s each on 16 vCPUs (AMD EPYC, Intel Xeon).", "r²SCAN response to a field in VASP, 4 runs (97 to 102 atoms): 995 to 1,760 s each on 16 vCPUs (AMD EPYC, Intel Xeon).", "r²SCAN+rVV10 force constants in VASP, 4 runs (97 to 102 atoms): 541 to 752 s each on 16 vCPUs (AMD EPYC).", "r²SCAN+rVV10 elastic constants in VASP, 6 runs (97 to 102 atoms): 755 to 1,125 s each on 16 vCPUs (AMD EPYC).", "HSE06 levels in VASP, 4 runs (97 to 102 atoms): 113 to 187 s each on 16 vCPUs (AMD EPYC, Intel Xeon).", "r²SCAN optical spectrum in VASP, 4 runs (97 to 102 atoms): 351 to 695 s each on 16 vCPUs (AMD EPYC)."]}